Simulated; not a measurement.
{"formula": "TlPaOBr4", "space_group": "C2/m", "property": "spin–orbit splittings at the band edges", "method": {"name": "r²SCAN with spin–orbit coupling", "program": "dft", "known_error": "In our tests on 11 semiconductors with no atom heavier than tellurium, r²SCAN's split-off energies were typically 5% under the measured ones (in Carrier and Wei, arXiv:cond-mat/0403409), while its gaps are usually too narrow, and its spin splittings have had only one test against measurement (Sakano et al., arXiv:1205.3005)."}, "notes": ["The bands, and so the gap, were made self-consistent with spin–orbit coupling, with no atom moved.", "The crystal has an inversion, which with time reversal keeps every level twofold, so no band's spins are split.", "Coordinates of k are in the reciprocal axes of the conventional cell.", "The remaining notes are on the crystal's structure and ground state.", "Few compounds of Pa have been made, so a missing competing phase is likelier than usual.", "Where empty 5f levels set the gap, that in r²SCAN+rVV10 can be far narrower than a hybrid functional's, and we haven't tested it against measurement.", "With spin–orbit coupling a gap in r²SCAN+rVV10 is usually too narrow, so it needn't be nearer the real one than the gap without."], "structure": {"cell": {"a": 13.398, "b": 4.147, "c": 7.993, "beta": 107.53}, "sites": [["Tl", "2a", 0, 0, 0], ["Pa", "2d", 0, 0.5, 0.5], ["O", "2c", 0, 0, 0.5], ["Br", "4i", 0.3512, 0, 0.174], ["Br", "4i", 0.3531, 0, 0.6787]], "relaxed_in": "r²SCAN+rVV10", "starting_structure": "a calculated one, made by putting other elements into a structure from the Materials Project or the Crystallography Open Database and relaxing it with the learned potential PET-OMat"}, "values": {"r²SCAN_gap_without_the_coupling_eV": 2.25, "r²SCAN_gap_with_the_coupling_eV": 2.01, "valence_top_at": "zone-boundary point k = (0, 0, 0.5)", "conduction_bottom_at": "zone-boundary point k = (0.5, 0.5, −0.5)", "valence_spin_splitting_meV": 0, "valence_spin_splitting_coefficient_α_eV_Å": 0, "conduction_spin_splitting_meV": 0, "conduction_spin_splitting_coefficient_α_eV_Å": 0}, "ground_state": {"method": "r²SCAN+rVV10", "program": "dft", "energy_above_hull_meV_per_atom": 0, "magnetic_order": "none"}, "notes_on_the_results": {"notes": ["Without the coupling, the valence edge at the zone-boundary point k = (0, 0, 0.5) has three levels within 477 meV. With it, the second pair of levels there lies 337 meV lower than the first, and the third 629 meV lower. The closest fit to one threefold level has a split-off energy of 322 meV. That doesn't count as a value, since levels so far apart may be unrelated, and fit by chance.", "Without the coupling, the conduction edge isn't a threefold level that lies clear of the other bands, so it gets no split-off energy."]}, "run_times": {"this_property": ["r²SCAN single point, 2 runs (7 atoms): 11 s (60 k-points) and 14 s (200 k-points) on 4 vCPUs (Intel Xeon).", "r²SCAN single point with band energies, 3 runs (7 atoms, 60 k-points): from 8 s (bands at 15 k-points) to 11 s (bands at 89 k-points) on 4 vCPUs (AMD EPYC), summing to 29 s.", "r²SCAN+SOC single point with band energies (7 atoms, 60 k-points, with a search for the band edges over many further k-points): 6 s on 16 vCPUs (AMD EPYC).", "Together these used 5.2 vCPU-minutes."]}}